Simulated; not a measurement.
{"formula": "CaMg(AsO4)F", "space_group": "C2/c", "property": "point defect", "of": {"defect": "Si on As's site"}, "method": {"name": "r²SCAN supercell at one k-point, searched from several starting structures in PBEsol, corrected for its size, and set against HSE06's band edges", "program": "VASP 6.6.1, with our DFT code for the band edges and the permittivity, and pydefect 0.10.1 for the correction", "known_error": "Twenty-four acceptors' levels were 0.26 eV from measured ones on average, and mostly too deep; formation energies were 0.5 eV off for Schottky and Frenkel pairs, nearly all in halides, and a like calculation of neutral oxygen vacancies was 0.8 eV off."}, "notes": ["Charges from +1 to −1 were calculated, in a supercell of 80 atoms whose images lie 10.0 Å apart. There, at one mean-value k-point, away from Γ, VASP relaxed ten defect structures with PBEsol, and then, with r²SCAN, the best at each charge that the defect held. A relaxation stops, often at its first step in the second functional, once it is predicted to gain under 4 meV more in the first or 8 meV in the second, and that gain is counted. One that runs out of steps may have up to 50 meV left. The size correction (after Kumagai and Oba) uses a static permittivity of 7.9 to 15.1 by axis.", "Each charge's spin was chosen at a k-point that splits degenerate levels, and in PBEsol unless another came close there, so a higher one may be the true one. Only the nearest neighbours are listed, so longer bonds may be left out.", "The remaining notes are on the crystal's structure and ground state.", "The gap in r²SCAN is typically 20 to 30% too narrow, by our tests."], "caution": "Some of these results are doubtful; see the notes after them.", "structure": {"cell": {"a": 6.698, "b": 8.944, "c": 7.066, "beta": 113.42}, "sites": [["Ca", "4e", 0, 0.3322, 0.25], ["Mg", "4a", 0, 0, 0], ["As", "4e", 0, 0.6787, 0.25], ["O", "8f", 0.1133, 0.2152, 0.6203], ["O", "8f", 0.179, 0.438, 0.9231], ["F", "4e", 0, 0.0818, 0.25]], "relaxed_in": "r²SCAN", "starting_structure": "a calculated one from the Materials Project"}, "values": {"stable_charges": null, "transition_levels": null, "formation_energy_with_fermi_level_at_valence_band_top_eV": null, "formation_energy_with_fermi_level_in_mid_gap_eV": null}, "ground_state": {"method": "r²SCAN", "program": "our DFT code", "energy_above_hull_meV_per_atom": 0, "magnetic_order": "none"}, "notes_on_the_results": {"notes": ["The band edges are HSE06's, by our DFT code, 6.3 eV apart. Aligned by the mean electrostatic potential, HSE06's valence-band top lies 0.83 eV below r²SCAN's, and its conduction-band bottom 0.39 eV above r²SCAN's, whose gap is 5.10 eV with the supercell's settings. Unless it is said below, a deep level stays put while those edges move, so its depth changes by that edge's shift.", "The defect's levels aren't settled, since at a charge of +1 a run didn't finish or didn't settle.", "The study goes on without counting those runs of the defect, so none of the numbers below is settled. As the Fermi level rises through the gap, the defect's charge goes from +1 to 0, then −1. (+1/0) lies 0.70 eV above the valence-band top and 5.62 eV below the conduction-band bottom. (0/−1) lies 1.56 eV above the valence-band top and 4.76 eV below the conduction-band bottom. A missing state could only deepen the acceptor level.", "At a charge of −1, it has 4 O at 1.64 Å, where As had 4 O at 1.69 Å. At a charge of 0, with one unpaired electron and 83% of the atoms' spin on two O, it has 4 O at 1.62 to 1.65 Å, where As had 4 O at 1.69 Å. At a charge of +1, with two unpaired electrons and 72% of the atoms' spin on four O, it has 4 O at 1.62 to 1.64 Å, where As had 4 O at 1.69 Å.", "Formation energy, not settled: 0.28 eV with the Fermi level in mid-gap (1.18 eV at the valence-band top and −2.88 eV at the conduction-band bottom), under the conditions of growth that favour the defect most, with chemical potentials, counted from the elements at 0 K, of −7.22 eV for Si and −3.15 eV for As, in equilibrium with O₂ gas at 1000 K and 1 bar, solid CaF₂ from the Materials Project, solid Mg₂SiO₄ from the Materials Project, solid CaMgSiO₄ from the Materials Project and solid CaMgSi₂O₆ from the Materials Project. Where the energy is below zero, the defect would form until it had moved the Fermi level.", "At a charge of 0 the defect can capture an electron from the conduction-band bottom, which frees 4.76 eV. Its luminescence isn't settled, since its levels aren't, so these numbers are only for information. The atoms then move, by 3.3 amu^½ Å in mass-weighted distance, and give 1.37 eV to phonons, so the emission peaks at 3.39 eV. Of that relaxation, 0.55 eV is the correction for the cell's size, mostly for the ions' polarisation beyond it. The motion and its forces are only those within the cell. By the forces that set off that motion, the phonons' mean energy is 62 meV, and so the Huang–Rhys factor is 22. That makes the band 0.69 eV wide at half its height in the cold, and 0.75 eV at 300 K. The two states' parabolas cross 2.1 eV up, which is the classical barrier to capture without light. Any error in HSE06's gap passes into these energies.", "At a charge of +1 at least one starting structure didn't settle, or rearranged the whole cell, and is left out.", "The remaining notes are on the crystal's structure and ground state.", "The crystal's relaxation began in space group Cc with 16 atoms in the primitive cell, and ended within 0.03 Å of the higher symmetry of space group C2/c."]}, "run_times": {"this_property": ["Our DFT code, r²SCAN single point (16 atoms, 48 k-points): 9 s on 4 vCPUs (AMD EPYC).", "Our DFT code, HSE06 single point (16 atoms, 30 k-points): 26 s on 16 vCPUs (AMD EPYC).", "Our DFT code, r²SCAN single point with band energies (16 atoms, 120 k-points, bands at 4 k-points): 17 s on 4 vCPUs (AMD EPYC).", "Our DFT code, r²SCAN DFPT Γ-point phonons, permittivity and Born charges with their ground state (16 atoms, 48 k-points, further k-points of its own for the field's response): 34 s on 16 vCPUs (AMD EPYC).", "pydefect, finite-size charge corrections, 10 runs: 2 to 3 s each on 4 vCPUs (AMD EPYC), summing to 23 s.", "Its runs, timed or not, include those on the perfect crystal, and any on an element, but not those behind its hull of competing phases."]}}